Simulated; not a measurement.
{"formula": "Na4Pd(PO4)2", "space_group": "C2/m", "property": "Bader charges", "method": {"name": "r²SCAN, with Bader's analysis of the density", "program": "our DFT code", "known_error": "In our tests on over 100 crystals, our DFT code's and VASP's mean charges of an element differed by 0.01 e in the median, and by about 0.3 e at most, in perchlorates, where our DFT code's match a calculation with all the electrons."}, "notes": ["Sites are numbered by element in the order of the structure's list, and are given only where an element's atoms differ by 0.05 e or more.", "A Bader charge is not an oxidation state: in a salt it's usually smaller, and in an alloy it also counts how the atoms share the space.", "Our own script averages the atoms' charges, and gives any maximum of the density on a bond between two like atoms of a non-metal or metalloid to those atoms.", "The remaining notes are on the crystal's structure and ground state.", "In our tests on compounds of Rh, Ir, Pd, Pt or Au with oxygen or a halogen, the gap in r²SCAN was typically 30 to 50% narrower than HSE06's, which may itself be too wide."], "structure": {"cell": {"a": 8.701, "b": 7.01, "c": 6.359, "beta": 93.89}, "sites": [["Na", "4g", 0, 0.2492, 0], ["Na", "4i", 0.3428, 0, 0.3577], ["Pd", "2c", 0, 0, 0.5], ["P", "4i", 0.2292, 0, 0.8015], ["O", "4i", 0.1994, 0, 0.0338], ["O", "4i", 0.3993, 0, 0.7613], ["O", "8j", 0.1411, 0.1714, 0.6859]], "relaxed_in": "r²SCAN", "starting_structure": "a calculated one from the Open Quantum Materials Database"}, "values": {"mean_charges_e": {"Na": 0.9, "Pd": 0.83, "P": 3.83, "O": -1.51}, "charges_of_unlike_sites_e": {"O1": -1.6, "O2": -1.6, "O3": -1.42}, "mean_basin_volumes_Å3": {"Na": 8.5, "Pd": 20.5, "P": 2.9, "O": 16.6}}, "ground_state": {"method": "r²SCAN", "program": "our DFT code", "energy_above_hull_meV_per_atom": 30, "magnetic_order": "none"}, "notes_on_the_results": {"notes": ["The remaining notes are on the crystal's structure and ground state.", "The crystal's relaxation began in space group P-1 with 15 atoms in the primitive cell, and ended within 0.03 Å of the higher symmetry of space group C2/m."]}, "run_times": {"this_property": ["Our DFT code, r²SCAN single point with Bader charges (15 atoms, 210 k-points): 10 s on 16 vCPUs (AMD EPYC)."]}}